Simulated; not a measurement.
{"series": "Responses to fields and strains: ZrO2 with n Y on cation sites and n V on cation sites, in a cell of 32 formula units, stress-free", "what_changes": "the number n", "about": "These values are gathered from the members' own records, and the series may have further members that aren't given here. A pair of members is compared in the methods that have both. The methods disagree on it if two put it in opposite orders, each by more than any stated margin, and it's otherwise too close to tell if one is within that margin. Signs are counted likewise. A percentage is null where the mean size is within the margin. Agreement between methods doesn't show that they're right.", "quantities": [{"quantity": "the polar phase's mean static permittivity", "methods_and_checks": ["DFT, for one domain at 0 K, from structures that the learned potential PET-MAD proposed. Each functional has its own relaxations. Against measurements, the static permittivity of stress-free cells in r²SCAN+rVV10 had errors of −31 to +145% (8 values) in HfO2 and its alloys and −11 to +27% (6 values) in ZrO2 and its alloys."], "members": [{"member": "n = 0 (Zr32O64)", "r²SCAN+rVV10": 25.0, "r²SCAN": 25.8, "PBEsol": 26.4, "LDA": 24.5, "HSE06": 24.8}, {"member": "n = 1 (Zr30YVO64)", "r²SCAN+rVV10": 27.6, "r²SCAN": 28.2, "PBEsol": 29.5, "LDA": 27.7, "HSE06": 27.1}, {"member": "n = 2 (Zr28Y2V2O64)", "note": "In r²SCAN and HSE06 the polar cell lies 29 to 34% of the way from the pure phase to the tetragonal phase, so its piezoelectric constants can be far from an undistorted one's. The polar phase's ions don't respond linearly to fields of ±1 MV/cm in r²SCAN+rVV10, so its linear values may hold only for much smaller ones.", "r²SCAN+rVV10": 39.9, "r²SCAN": 42.9, "PBEsol": 34.5, "LDA": 32.7, "HSE06": 42.4}, {"member": "n = 3 (Zr26Y3V3O64)", "note": "In r²SCAN+rVV10, r²SCAN, PBEsol and HSE06 the polar cell lies 25 to 35% of the way from the pure phase to the tetragonal phase, so its piezoelectric constants can be far from an undistorted one's. In PBEsol the polar cell would deform if it were wholly free, so its permittivity is only that of a held cell.", "r²SCAN+rVV10": 38.8, "r²SCAN": 36.6, "LDA": 33.8, "HSE06": 34.0}]}, {"quantity": "the polar phase's e33, in C/m²", "methods_and_checks": ["DFT, for one domain at 0 K, from structures that the learned potential PET-MAD proposed. Each functional has its own relaxations. Signs are for an axis along the polarisation, as counted from the fluorite structure. This quantity wasn't checked against measurements in HfO2 or ZrO2."], "members": [{"member": "n = 0 (Zr32O64)", "r²SCAN+rVV10": -1.66, "r²SCAN": -1.48, "PBEsol": -1.56, "LDA": -1.78, "HSE06": -1.41}, {"member": "n = 1 (Zr30YVO64)", "r²SCAN+rVV10": -1.81, "r²SCAN": -1.62, "PBEsol": -1.72, "LDA": -1.95, "HSE06": -1.52}, {"member": "n = 2 (Zr28Y2V2O64)", "note": "In r²SCAN and HSE06 the polar cell lies 29 to 34% of the way from the pure phase to the tetragonal phase, so its piezoelectric constants can be far from an undistorted one's. The polar phase's ions don't respond linearly to fields of ±1 MV/cm in r²SCAN+rVV10, so its linear values may hold only for much smaller ones.", "r²SCAN+rVV10": -2.98, "r²SCAN": -1.9, "PBEsol": -1.11, "LDA": -1.87, "HSE06": -0.67}, {"member": "n = 3 (Zr26Y3V3O64)", "note": "In r²SCAN+rVV10, r²SCAN, PBEsol and HSE06 the polar cell lies 25 to 35% of the way from the pure phase to the tetragonal phase, so its piezoelectric constants can be far from an undistorted one's. In PBEsol the polar cell would deform if it were wholly free.", "r²SCAN+rVV10": -1.97, "r²SCAN": -1.39, "LDA": -1.02, "HSE06": -1.18}], "agreement": {"margin": 0.015, "all methods": {"on_each_member's_sign": {"agree": 4, "disagree": 0}, "on_each_pair's_order": {"agree": 1, "disagree": 5}}, "r²SCAN against r²SCAN+rVV10": {"on_each_member's_sign": {"agree": 4, "disagree": 0}, "on_each_pair's_order": {"agree": 4, "disagree": 2}, "mean_difference": 0.508, "mean_absolute_difference_as_percent_of_the_mean_size": 24.1, "mean_absolute_difference_in_changes_between_members_as_percent_of_their_mean_size": 75.0}, "LDA against r²SCAN+rVV10": {"on_each_member's_sign": {"agree": 4, "disagree": 0}, "on_each_pair's_order": {"agree": 3, "disagree": 3}, "mean_difference": 0.45, "mean_absolute_difference_as_percent_of_the_mean_size": 27.6, "mean_absolute_difference_in_changes_between_members_as_percent_of_their_mean_size": 117.0}, "HSE06 against r²SCAN+rVV10": {"on_each_member's_sign": {"agree": 4, "disagree": 0}, "on_each_pair's_order": {"agree": 1, "disagree": 5}, "mean_difference": 0.91, "mean_absolute_difference_as_percent_of_the_mean_size": 43.2, "mean_absolute_difference_in_changes_between_members_as_percent_of_their_mean_size": 162.1}, "PBEsol against r²SCAN+rVV10": {"on_each_member's_sign": {"agree": 3, "disagree": 0}, "on_each_pair's_order": {"agree": 1, "disagree": 2}, "mean_difference": 0.687, "mean_absolute_difference_as_percent_of_the_mean_size": 31.9, "mean_absolute_difference_in_changes_between_members_as_percent_of_their_mean_size": 134.8}}}, {"quantity": "the polar phase's d33 with its plane clamped, in pm/V", "methods_and_checks": ["DFT, for one domain at 0 K, from structures that the learned potential PET-MAD proposed. Each functional has its own relaxations. Signs are for an axis along the polarisation, as counted from the fluorite structure. This quantity wasn't checked against measurements in HfO2 or ZrO2."], "members": [{"member": "n = 0 (Zr32O64)", "r²SCAN+rVV10": -4.43, "r²SCAN": -3.9, "PBEsol": -4.29, "LDA": -4.76, "HSE06": -3.56}, {"member": "n = 1 (Zr30YVO64)", "r²SCAN+rVV10": -4.96, "r²SCAN": -4.42, "PBEsol": -4.87, "LDA": -5.39, "HSE06": -4.02}, {"member": "n = 2 (Zr28Y2V2O64)", "note": "In r²SCAN and HSE06 the polar cell lies 29 to 34% of the way from the pure phase to the tetragonal phase, so its piezoelectric constants can be far from an undistorted one's. The polar phase's softest strain has a modulus of 41 GPa in r²SCAN+rVV10, 29 GPa in r²SCAN, 51 GPa in PBEsol, 65 GPa in LDA and 18 GPa in HSE06, so the constants d that involve it are uncertain. The polar phase's ions don't respond linearly to fields of ±1 MV/cm in r²SCAN+rVV10, so its linear values may hold only for much smaller ones.", "r²SCAN+rVV10": -9.8, "r²SCAN": -6.28, "PBEsol": -3.18, "LDA": -5.31, "HSE06": -0.83}, {"member": "n = 3 (Zr26Y3V3O64)", "note": "In r²SCAN+rVV10, r²SCAN, PBEsol and HSE06 the polar cell lies 25 to 35% of the way from the pure phase to the tetragonal phase, so its piezoelectric constants can be far from an undistorted one's. In PBEsol the polar cell would deform if it were wholly free. The polar phase's softest strain has a modulus of 2 GPa in r²SCAN+rVV10, 8 GPa in r²SCAN, 48 GPa in LDA and 9 GPa in HSE06, so the constants d that involve it are uncertain.", "r²SCAN+rVV10": -26.22, "r²SCAN": -14.53, "LDA": -2.83, "HSE06": -8.75}], "agreement": {"margin": 0.05, "all methods": {"on_each_member's_sign": {"agree": 4, "disagree": 0}, "on_each_pair's_order": {"agree": 1, "disagree": 5}}, "r²SCAN against r²SCAN+rVV10": {"on_each_member's_sign": {"agree": 4, "disagree": 0}, "on_each_pair's_order": {"agree": 6, "disagree": 0}, "mean_difference": 4.07, "mean_absolute_difference_as_percent_of_the_mean_size": 35.9, "mean_absolute_difference_in_changes_between_members_as_percent_of_their_mean_size": 51.9}, "LDA against r²SCAN+rVV10": {"on_each_member's_sign": {"agree": 4, "disagree": 0}, "on_each_pair's_order": {"agree": 2, "disagree": 4}, "mean_difference": 6.78, "mean_absolute_difference_as_percent_of_the_mean_size": 63.1, "mean_absolute_difference_in_changes_between_members_as_percent_of_their_mean_size": 108.6}, "HSE06 against r²SCAN+rVV10": {"on_each_member's_sign": {"agree": 4, "disagree": 0}, "on_each_pair's_order": {"agree": 4, "disagree": 2}, "mean_difference": 7.06, "mean_absolute_difference_as_percent_of_the_mean_size": 62.2, "mean_absolute_difference_in_changes_between_members_as_percent_of_their_mean_size": 82.4}, "PBEsol against r²SCAN+rVV10": {"on_each_member's_sign": {"agree": 3, "disagree": 0}, "on_each_pair's_order": {"agree": 1, "disagree": 2}, "mean_difference": 2.28, "mean_absolute_difference_as_percent_of_the_mean_size": 35.7, "mean_absolute_difference_in_changes_between_members_as_percent_of_their_mean_size": 121.6}}}, {"quantity": "the tetragonal phase's mean static permittivity", "methods_and_checks": ["DFT, for one domain at 0 K, from structures that the learned potential PET-MAD proposed. Each functional has its own relaxations. Against measurements, the static permittivity of stress-free cells in r²SCAN+rVV10 had errors of −31 to +145% (8 values) in HfO2 and its alloys and −11 to +27% (6 values) in ZrO2 and its alloys."], "members": [{"member": "n = 0 (Zr32O64)", "r²SCAN+rVV10": 48.7, "r²SCAN": 56.8, "PBEsol": 51.5, "LDA": 40.2, "HSE06": 52.3}, {"member": "n = 1 (Zr30YVO64)", "r²SCAN+rVV10": 41.0, "r²SCAN": 46.3, "PBEsol": 43.7, "LDA": 33.2, "HSE06": 43.8}, {"member": "n = 2 (Zr28Y2V2O64)", "note": "In HSE06 the tetragonal cell has distorted with the cell's own period, and only 75% of the Hf and Zr that could have eight bonds keep them. That can halve its permittivity. The other methods are in a less distorted form.", "r²SCAN+rVV10": 36.7, "r²SCAN": 39.7, "PBEsol": 39.8, "LDA": 34.4, "HSE06": 38.4}, {"member": "n = 3 (Zr26Y3V3O64)", "r²SCAN+rVV10": 36.5, "r²SCAN": 38.7, "PBEsol": 39.1, "LDA": 35.0, "HSE06": 37.3}], "agreement": {"margin": 0.4, "all methods": {"on_each_member's_sign": {"agree": 4, "disagree": 0}, "on_each_pair's_order": {"agree": 3, "disagree": 3}}, "r²SCAN against r²SCAN+rVV10": {"on_each_member's_sign": {"agree": 4, "disagree": 0}, "on_each_pair's_order": {"agree": 5, "disagree": 0, "too_close_to_tell": 1}, "mean_difference": 4.65, "mean_absolute_difference_as_percent_of_the_mean_size": 11.4, "mean_absolute_difference_in_changes_between_members_as_percent_of_their_mean_size": 48.9}, "PBEsol against r²SCAN+rVV10": {"on_each_member's_sign": {"agree": 4, "disagree": 0}, "on_each_pair's_order": {"agree": 5, "disagree": 0, "too_close_to_tell": 1}, "mean_difference": 2.8, "mean_absolute_difference_as_percent_of_the_mean_size": 6.9, "mean_absolute_difference_in_changes_between_members_as_percent_of_their_mean_size": 3.9}, "LDA against r²SCAN+rVV10": {"on_each_member's_sign": {"agree": 4, "disagree": 0}, "on_each_pair's_order": {"agree": 3, "disagree": 2, "too_close_to_tell": 1}, "mean_difference": -5.03, "mean_absolute_difference_as_percent_of_the_mean_size": 12.3, "mean_absolute_difference_in_changes_between_members_as_percent_of_their_mean_size": 64.8}, "HSE06 against r²SCAN+rVV10": {"on_each_member's_sign": {"agree": 4, "disagree": 0}, "on_each_pair's_order": {"agree": 5, "disagree": 0, "too_close_to_tell": 1}, "mean_difference": 2.22, "mean_absolute_difference_as_percent_of_the_mean_size": 5.5, "mean_absolute_difference_in_changes_between_members_as_percent_of_their_mean_size": 23.2}}}, {"quantity": "the monoclinic phase's mean static permittivity", "methods_and_checks": ["DFT, for one domain at 0 K, from structures that the learned potential PET-MAD proposed. Each functional has its own relaxations. Against measurements, the static permittivity of stress-free cells in r²SCAN+rVV10 had errors of −31 to +145% (8 values) in HfO2 and its alloys and −11 to +27% (6 values) in ZrO2 and its alloys."], "members": [{"member": "n = 0 (Zr32O64)", "r²SCAN+rVV10": 19.8, "r²SCAN": 20.1, "PBEsol": 20.6, "LDA": 19.5, "HSE06": 19.2}, {"member": "n = 1 (Zr30YVO64)", "r²SCAN+rVV10": 21.1, "r²SCAN": 21.2, "PBEsol": 22.1, "LDA": 20.8, "HSE06": 20.5}, {"member": "n = 2 (Zr28Y2V2O64)", "r²SCAN+rVV10": 21.5, "r²SCAN": 21.9, "PBEsol": 22.7, "LDA": 22.0, "HSE06": 21.2}, {"member": "n = 3 (Zr26Y3V3O64)", "r²SCAN+rVV10": 22.8, "r²SCAN": 23.0, "PBEsol": 23.8, "LDA": 23.1, "HSE06": 22.2}], "agreement": {"margin": 0.2, "all methods": {"on_each_member's_sign": {"agree": 4, "disagree": 0}, "on_each_pair's_order": {"agree": 6, "disagree": 0}}, "r²SCAN against r²SCAN+rVV10": {"on_each_member's_sign": {"agree": 4, "disagree": 0}, "on_each_pair's_order": {"agree": 6, "disagree": 0}, "mean_difference": 0.25, "mean_absolute_difference_as_percent_of_the_mean_size": 1.2, "mean_absolute_difference_in_changes_between_members_as_percent_of_their_mean_size": 10.6}, "PBEsol against r²SCAN+rVV10": {"on_each_member's_sign": {"agree": 4, "disagree": 0}, "on_each_pair's_order": {"agree": 6, "disagree": 0}, "mean_difference": 1.0, "mean_absolute_difference_as_percent_of_the_mean_size": 4.7, "mean_absolute_difference_in_changes_between_members_as_percent_of_their_mean_size": 12.8}, "LDA against r²SCAN+rVV10": {"on_each_member's_sign": {"agree": 4, "disagree": 0}, "on_each_pair's_order": {"agree": 6, "disagree": 0}, "mean_difference": 0.05, "mean_absolute_difference_as_percent_of_the_mean_size": 1.6, "mean_absolute_difference_in_changes_between_members_as_percent_of_their_mean_size": 31.9}, "HSE06 against r²SCAN+rVV10": {"on_each_member's_sign": {"agree": 4, "disagree": 0}, "on_each_pair's_order": {"agree": 6, "disagree": 0}, "mean_difference": -0.525, "mean_absolute_difference_as_percent_of_the_mean_size": 2.5, "mean_absolute_difference_in_changes_between_members_as_percent_of_their_mean_size": 9.6}}}]}